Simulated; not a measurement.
{"subject": "Diffusion of one Bi adatom on Rh(100)", "series": ["Adatoms on Rh(100), in which the adatom changes", "Bi adatoms on metals' fcc (100) faces, in which the substrate's metal changes"], "substrate": "The cell has Rh₈₀ and one adatom, in 10.71 × 10.71 Å at 90°, and is 23.1 Å high. It was cut from the fcc crystal (a = 3.788 Å in r²SCAN+rVV10), with close-packed rows along x, and its lowest 32 atoms are held. The clean slab was relaxed in each semilocal method, also from one random shake, which found nothing lower by over 0.02 eV. No other reconstruction was tried, whatever the real face does.", "method": {"r²SCAN+rVV10": "Plane-wave PAW in the DFT code, with a cutoff of 450 eV (the middle of a smooth one), 3 × 3 k-points centred on Γ, Gaussian smearing of 0.15 eV extrapolated to zero, and a dipole correction. Sites and saddles were run without spin, unless a test of each found a lower magnetic state. Each site and saddle is converged to 0.03 eV/Å on DFT's own forces, and each saddle's DFT curvature along its path is negative or nearly zero, unless a doubt says otherwise. Forces had an SCF tolerance of 1e-6 eV an atom, which is looser than the default. Each energy had the default, and the program's search for lower electronic states.", "PBEsol": "Converged in the same way at its own lattice constant (-0.2%), with a cutoff of 420 eV. Its points began at r²SCAN+rVV10's, and it had no search of its own for other sites or paths.", "RPBE": "Converged in the same way at its own lattice constant (+1.7%), with a cutoff of 420 eV. Its points began at r²SCAN+rVV10's, and it had no search of its own for other sites or paths.", "search": "The learned potential PET-MAD-S v1.6.0 and then PET-OMAD-S v1.0.0, corrected to this case's 7 r²SCAN+rVV10 points, proposed the structures. From 5 unlike places it found 1 site and traced 1 path between sites, and 2 exchanges with one surface atom, of which DFT followed the lowest if it came within about 0.6 eV of the hops. Every energy here is DFT's, but which sites a saddle joins, and the stability of each point in other directions, rest on that corrected potential. An exchange that DFT didn't follow can still end far below the adatom's lowest site.", "left_out": "The energies have no zero-point or thermal part, and no spin–orbit coupling. The cell is neutral, and the surface has no defects but those named."}, "known_errors": ["Against 87 measured barriers on flat faces, mostly of metals, r²SCAN+rVV10's median error is 26% (0.08 eV), more often too high than too low, which misses our mark of 20%. Between cases that share an adatom or a substrate and differ by over 0.1 eV, it has the right order in 169 of 186 pairs, with a mean error of 47% of the mean difference. The measurements have errors too, and those of different laboratories sometimes differ severalfold. On the 67 that all three have, the median errors are 25% in r²SCAN+rVV10, 26% in PBEsol and 19% in RPBE.", "Against 26 measured adsorption energies of metal atoms, nearly all on metals, r²SCAN+rVV10's median error is 26% (0.53 eV; always guessing the measured median gives 15%), and it binds too strongly in 21. That misses our mark of 10%.", "A harder search from other starts, begun on another potential, was made for 24 random cases of this sort. It changed none of 31 barriers by over 0.03 eV, and 2 more had a value in only one of the searches. Rearranged structures are only met by chance, and it met one over 0.1 eV below the usual search's lowest in 1 of those cases. In one its lowest site was 1.6 eV (20%) higher.", "In 15 random cases on flat metals, two more layers with a finer k-mesh and more vacuum changed barriers by a mean of 0.01 eV (2% of their mean size) and at most 0.03 eV, and adsorption energies by a mean of 0.04 eV (1% or less of their mean size) and at most 0.14 eV. In 1 case the larger cell gave no barrier. In one more the two cells' lowest sites were unlike structures, 2.8 eV apart.", "In 11 random cases on flat metals, a wider cell changed barriers by a mean of 0.01 eV (3% of their mean size) and at most 0.07 eV, and adsorption energies by a mean of 0.04 eV (1% of their mean size) and at most 0.11 eV. In one more the two cells' lowest sites were unlike structures, 1.1 eV apart."], "meanings": "An adsorption energy is from the clean slab and the free atom, and is negative where the atom binds. A barrier for hopping is the highest saddle on the lowest route that was found from the adatom's lowest site to a copy of it, less that site's energy. A structure counts as rearranged, and not as a site, if an atom of the slab has left its place, or if the adatom lies over 2 Å below where it would touch the slab from above (by covalent radii).", "doubts": ["Some of these results are doubtful; see the notes after them."], "energies_eV": {"barrier for hopping, in the easiest direction": {"r²SCAN+rVV10": 0.903, "PBEsol": 0.901, "RPBE": 0.789}, "adsorption energy": {"r²SCAN+rVV10": -5.039, "PBEsol": -5.293, "RPBE": -4.195}}, "agreement_between_methods": ["The barrier for hopping spans 0.114 eV among these 3 methods, or 13% of their mean size.", "The adsorption energy spans 1.098 eV among these 3 methods, or 23% of their mean size.", "They agree on the sign of each energy that more than one of them gives."], "rates_per_second": {"about": "At 25, 100, 250 and 400 °C, for crossing one copy of that saddle from the site that its barrier counts from, by transition-state theory with no tunnelling or recrossing. Every method takes r²SCAN+rVV10's prefactors, which treat the adatom alone, on a held slab, as a quantum harmonic oscillator. The prefactors haven't been checked against measurements, and an error of 0.1 eV in a barrier changes a rate 49-fold at 25 °C and 5.6-fold at 400 °C.", "hopping, in the easiest direction": {"prefactor": "1.8e12, 1.8e12, 1.8e12, 1.8e12 (from vibrations of 2.1, 2.1 and 3.7 THz at the site, and 2.2 and 4.1 THz across the saddle)", "r²SCAN+rVV10": "1.0e-3, 1.2e0, 3.7e3, 3.2e5", "PBEsol": "1.1e-3, 1.2e0, 3.8e3, 3.3e5", "RPBE": "8.4e-2, 4.0e1, 4.6e4, 2.3e6", "fastest_over_slowest": "85, 35, 13, 7.1"}}, "routes_in_r²SCAN+rVV10": {"barrier for hopping, in the easiest direction": "Routes of this height span the whole plane. On the corrected potential one of them has 1 move, of 2.7 Å, and advances by (0.0, -2.7) Å."}, "sites_and_saddles_in_r²SCAN+rVV10": {"lowest site": {"place": "a fourfold hollow", "nearest_neighbours_A": "4 Rh at 2.72", "height_over_the_clean_slab's_outermost_atom_A": 1.95, "most_displaced_atom_of_the_slab": "Rh, by 0.05 Å", "adatom's_Bader_charge_e": 0.42, "adatom's_Hirshfeld_moment_muB": 0.0, "change_in_the_work_function_eV": -0.27, "atoms_around_the_adatom_A": "Bi 0.00 0.00 0.00; Rh 1.36 -1.36 -1.92; Rh 1.36 1.37 -1.92; Rh -1.37 -1.36 -1.92; Rh -1.37 1.37 -1.92; Rh -0.01 0.00 -3.75"}, "saddle of the hop": {"energy_over_the_lowest_site_eV": 0.903, "place": "a bridge", "nearest_neighbours_A": "2 Rh at 2.57", "height_over_the_clean_slab's_outermost_atom_A": 2.16, "most_displaced_atom_of_the_slab": "Rh, by 0.05 Å", "adatom's_Bader_charge_e": 0.43, "adatom's_Hirshfeld_moment_muB": 0.0, "change_in_the_work_function_eV": -0.36, "adatom's_rough_share_of_the_motion_along_the_path": 0.96, "atoms_around_the_adatom_A": "Bi 0.00 0.00 0.00; Rh 1.38 0.00 -2.17; Rh -1.39 0.00 -2.17; Rh 1.34 2.68 -2.14; Rh 1.34 -2.68 -2.14; Rh -1.34 -2.68 -2.15; Rh -1.34 2.68 -2.15"}}, "clean_surface": {"work_function_eV": {"r²SCAN+rVV10": 5.21, "PBEsol": 5.24, "RPBE": 4.9}, "top_layer's_d_band_centre_from_the_Fermi_level_eV": {"r²SCAN+rVV10": {"Rh": -1.83}}}, "free_atom": {"moment_muB": {"r²SCAN+rVV10": 3.0, "PBEsol": 3.0, "RPBE": 3.0}}, "notes_on_the_results": {"doubts": ["For the lowest site, saddle of the hop and clean slab, the program warned in r²SCAN+rVV10 that it couldn't rule out a lower magnetic state."]}, "run_times": ["r²SCAN+rVV10 relaxation of a bulk metal in the DFT code (1 atoms): 9 s on 8 vCPUs (AMD EPYC).", "r²SCAN+rVV10 relaxation of a clean slab (80 atoms): 1,579 s on 16 vCPUs (AMD EPYC).", "search for sites and paths on the learned potential PET-MAD-S v1.6.0 (81 atoms): 358 s on 8 vCPUs (AMD EPYC).", "r²SCAN+rVV10 single points that steer the search in the DFT code (81 atoms): 16 s on one H100.", "search for sites and paths on the learned potential PET-OMAD-S v1.0.0, corrected to the DFT points so far, 2 runs (81 atoms): 88 to 141 s each on 8 vCPUs (Intel Xeon).", "r²SCAN+rVV10 points that settle a minimum, and its search for lower states, in the DFT code (81 atoms): 137 s on one H100.", "r²SCAN+rVV10 points that settle a saddle, and its search for lower states, in the DFT code (81 atoms): 131 s on one H100.", "r²SCAN+rVV10 single point of a clean slab, with the search for lower states, in the DFT code (80 atoms): 1,683 s on 16 vCPUs (AMD EPYC).", "r²SCAN+rVV10 states of a free atom in the DFT code (1 atoms): 44 s on 8 vCPUs (AMD EPYC).", "r²SCAN+rVV10 single points for the adatom's vibrations in the DFT code, 2 runs (81 atoms): 23 to 24 s each on one H100.", "PBEsol relaxation of a bulk metal in the DFT code (1 atoms): 8 s on 8 vCPUs (AMD EPYC).", "PBEsol relaxation of a clean slab, 2 runs (80 atoms): 23 to 301 s each on 16 vCPUs (AMD EPYC).", "PBEsol single point of a clean slab, with the search for lower states, in the DFT code (80 atoms): 259 s on 16 vCPUs (AMD EPYC).", "PBEsol states of a free atom in the DFT code (1 atoms): 13 s on 8 vCPUs (AMD EPYC).", "PBEsol points that settle a minimum, and its search for lower states, in the DFT code (81 atoms): 26 s on one H100.", "PBEsol points that settle a saddle, and its search for lower states, in the DFT code (81 atoms): 35 s on one H100.", "RPBE relaxation of a bulk metal in the DFT code (1 atoms): 8 s on 8 vCPUs (AMD EPYC).", "RPBE relaxation of a clean slab, 2 runs (80 atoms): 21 to 274 s each on 16 vCPUs (AMD EPYC).", "RPBE single point of a clean slab, with the search for lower states, in the DFT code (80 atoms): 300 s on 16 vCPUs (AMD EPYC).", "RPBE states of a free atom in the DFT code (1 atoms): 14 s on 8 vCPUs (AMD EPYC).", "RPBE points that settle a minimum, and its search for lower states, in the DFT code (81 atoms): 29 s on one H100.", "RPBE points that settle a saddle, and its search for lower states, in the DFT code (81 atoms): 30 s on one H100."]}